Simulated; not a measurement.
{"formula": "Rh3Zn", "space_group": "C2/m", "property": "relaxed structure and formation energy", "method": {"name": "r²SCAN", "program": "dft", "known_error": "On alloys and other crystals with few anions or none in our tests, it missed measured formation enthalpies by 0.05 eV per atom and volumes by 1.5% on average. Its competing phases and elements may have used any of our builds. Put on one zero, their energies agreed within 0.13 meV per atom in nine of ten, but about one magnetic run in fifty ended in another state."}, "notes": ["A learned potential took the relaxation's first steps, and DFT finished it. No distortion of lower symmetry was looked for, except any that an order of spins or orbitals brings, so the crystal may be unstable against one.", "The hull is built from a list of measured and predicted phases of these elements, in the same method. Most of those were relaxed by a learned potential and then loosely by DFT, which in a few left the potential's cell as it was.", "In our tests the cohesive energies of 22 transition metals missed by 0.4 eV per atom on average, and a compound carries its elements' errors in proportion.", "The states at the Fermi level are averaged over about 0.1 eV.", "A label such as Rh1 counts that element's sites, in the structure's order.", "The formation energy is relative to fcc Rh and hcp Zn."], "values": {"formation_energy_eV_per_atom": -0.177, "energy_above_hull_meV_per_atom": 41, "cohesive_energy_eV_per_atom": 4.62, "band_gap_eV": 0.0, "states_at_fermi_level_per_eV_per_atom": 1.01, "unenhanced_sommerfeld_coefficient_mJ_per_K2_per_mol_of_atoms": 2.38, "density_g_per_cm3": 11.39, "volume_Å3_per_atom": 13.63, "magnetic_order": "none", "dimensions_of_bonding": 3, "is_polar": false, "nearest_neighbours_Å": {"Rh–Rh": 2.66, "Rh–Zn": 2.67}, "neighbours": {"Rh1": "8 Rh (4 at 2.66, 2 at 2.68 and 2 at 2.71 Å) and 4 Zn at 2.68 Å [cuboctahedron]", "Rh2": "9 Rh at 2.66 to 2.71 Å and 3 Zn (1 at 2.67 and 2 at 2.69 Å) [cuboctahedron]", "Zn": "10 Rh (2 at 2.67, 4 at 2.68 and 4 at 2.69 Å) and 2 Zn at 2.71 Å [cuboctahedron]"}, "lowest_mixture_of_other_formulas": [{"formula": "RhZn", "space_group": "Pm-3m", "share_of_atoms": 0.5, "formation_energy_eV_per_atom": -0.436, "structure_is_from": "the Materials Project"}, {"formula": "Rh", "share_of_atoms": 0.5}], "energy_above_that_mixture_meV_per_atom": 41}, "structure": {"cell": {"a": 8.862, "b": 2.713, "c": 4.612, "beta": 100.42}, "sites": [["Rh", "2a", 0, 0, 0], ["Rh", "4i", 0.2519, 0, 0.7528], ["Zn", "2d", 0, 0.5, 0.5]], "relaxed_in": "r²SCAN", "before_relaxation": {"source": "a calculated one from the Alexandria database", "space_group": "C2/m", "cell": {"a": 8.991, "b": 2.737, "c": 4.66, "beta": 100.32}, "sites": [["Rh", "2a", 0, 0, 0], ["Rh", "4i", 0.2513, 0, 0.7522], ["Zn", "2d", 0, 0.5, 0.5]]}}, "notes_on_the_results": {"notes": ["Another structure of this formula, one from the Materials Project in space group I4/mmm, lies 26 meV per atom below the crystal. That structure has a formation energy of −0.202 eV per atom and 13.6 Å³ per atom, and is listed with 4 atoms in its primitive cell. On its own mesh of k-points, that structure's gap is zero in r²SCAN.", "No lower state came from starting with parallel or opposed spins."]}, "run_times": {"relaxation_and_ground_state": ["The learned potential PET-MAD, first guess at the structure, which DFT may not use (4 atoms): 11 s on 4 vCPUs (AMD EPYC).", "r²SCAN single point, 11 runs: from 9 s (4 atoms, 648 k-points, light settings) to 23 s (4 atoms, 648 k-points, spin-polarised, light settings) on 4 vCPUs (Intel Xeon), summing to 2.8 min.", "r²SCAN relaxation, 2 runs (4 atoms): 7 s (756 k-points, 5 steps) and 29 s (3,960 k-points, 6 steps) on 16 vCPUs (Intel Xeon).", "r²SCAN single point with band energies (4 atoms, 900 k-points, bands at 914 k-points): 8 s on 16 vCPUs (Intel Xeon).", "Together these used 23 vCPU-minutes."]}}